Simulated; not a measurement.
{"formula": "Ni6SnSi", "space_group": "P4/mmm", "property": "plasma frequency and Fermi velocity", "method": {"name": "r²SCAN", "program": "The DFT code and BoltzTraP2 26.3.1", "known_error": "In our tests on 28 metals, its plasma frequencies missed the measured ones by 13% in the median and were mostly too high, most of all in the magnets Fe and FeSn, at 1.7 and 2.6 times the measured."}, "notes": ["BoltzTraP2 interpolated the bands from 216 irreducible k-points. The sums over the Fermi surface are at 300 K, without spin–orbit coupling. The plasma frequency is Drude's, unscreened. All electrons are taken to have one mean free path λ, which isn't calculated. Correlations that make electrons heavier are left out.", "These are the figures of the magnetic order that is given, and can change much with that order."], "caution": "The crystal's structure or ground state is in some doubt; see the notes after the results.", "structure": {"cell": {"a": 3.595, "c": 7.105}, "sites": [["Ni", "1a", 0, 0, 0], ["Ni", "1b", 0, 0, 0.5], ["Ni", "4i", 0, 0.5, 0.2704], ["Sn", "1c", 0.5, 0.5, 0], ["Si", "1d", 0.5, 0.5, 0.5]], "relaxed_in": "r²SCAN", "starting_structure": "a calculated one, made by putting other elements into a structure from the Materials Project or the Crystallography Open Database and relaxing it with the learned potential PET-OMat"}, "values": {"plasma_frequency_eV": 1.96, "rms_fermi_velocity_1e5_m_per_s": 1.87, "resistivity_times_mean_free_path_1e-16_ohm_m2": 29.0, "lowest_plasma_frequency_eV": 1.94, "highest_plasma_frequency_eV": 2.01, "resistivity_times_mean_free_path_along_best_axis_1e-16_ohm_m2": 25.6, "resistivity_times_mean_free_path_along_worst_axis_1e-16_ohm_m2": 31.0, "spin_polarisation_of_current_percent": 10}, "ground_state": {"method": "r²SCAN", "program": "dft", "energy_above_hull_meV_per_atom": 15, "magnetic_order": "ferromagnetic", "kind_of_order_is_decided_in_this_method": false}, "notes_on_the_results": {"notes": ["The plasma frequency is 1.94 eV in the ab plane and 2.01 along c, with a root mean square of 1.96.", "The resistivity times λ is 31.0 × 10⁻¹⁶ Ω m² in the ab plane and 25.6 along c, with a harmonic mean of 29.0.", "The mean plasma frequency is 1.46 eV for the majority spin and 1.31 eV for the minority spin, which add in squares. In these sums the two spins have 0.09 and 0.40 states per eV and atom, with root-mean-square velocities of 3.29 and 1.38 × 10⁵ m/s. With one relaxation time, the current's spin polarisation is 10%, in favour of the majority spin.", "The remaining notes are on the crystal's structure and ground state.", "The magnetic order is undecided, since the lowest states are too close to rank with confidence. DFT often gives a metal weak moments that the real one lacks, so this one's may not be real."]}, "run_times": {"this_property": ["r²SCAN single point with band energies, 3 runs (8 atoms, 968 k-points, spin-polarised): from 13 s (bands at 90 k-points) to 20 s (bands at 320 k-points) on 16 vCPUs (AMD EPYC), summing to 48 s.", "BoltzTraP2, band interpolation and Boltzmann transport, 2 runs (8 atoms, 16 bands): 7 s (90 irreducible k-points) and 8 s (216 irreducible k-points) on 4 vCPUs (AMD EPYC).", "Together these used 14 vCPU-minutes."]}}